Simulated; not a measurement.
{"title": "Cu dissolved in Ir", "series": ["Cu in elemental metals, on the host's site", "Guests in Ir, on the host's site"], "method": "Plane-wave PAW DFT in our DFT code, in a neutral periodic cell of the ideal crystal, of fixed size, at 0 K, with no zero-point energy or spin–orbit coupling. The learned potential PET-OMat-S 1.0 proposed starting structures, and gives none of the values. r²SCAN relaxed them with quicker settings: a 2×2×2 k-mesh, a smearing of 0.2 eV, coarser grids, larger cores for a host's late metals, and plane waves that fade out around 390 eV. r²SCAN's energies are single points at those structures, on a 6×6×6 mesh (interpolated from a coarser one) with that cutoff at 570 eV and a search for lower electronic and magnetic states, and are extrapolated from a smearing of 0.1 eV to none. PBEsol, RPBE and optB86b-vdW gave single points on the coarse mesh, with spin only where r²SCAN has moments and with those structures stretched to each one's own lattice, and take r²SCAN's correction for the mesh.", "definitions": "A solution energy is that of putting one guest atom in the crystal, and is positive where that costs energy. The guest comes from face-centred cubic Cu. A removed host atom joins the host. A relaxation volume is by how much the defect would swell a free crystal, from the cell's pressure. The strain energy is roughly what that swelling would take off the solution energy, and hasn't been taken off. A route's highest saddle includes the making of any vacancy, and so is its activation energy in equilibrium, along its easiest direction. Routes and sites that aren't listed aren't compared, and may be lower.", "known_errors": "These solution energies haven't been checked against measurements. In metals, solutes' activation energies by vacancies were on average 6% off the measured ones, and their differences 74%. That misses our mark for the differences. In tests, a final mesh 1.6 times as dense moved 9 solution energies by 0.03 eV on average (0.9% of their size, and 0.06 eV at most). Cells of twice the size moved 15 solution energies by 0.05 eV on average (1.4% of their size, and 0.19 eV at most). VASP in our DFT code's place moved 9 solution energies by 0.01 eV on average (0.3% of their size, and 0.03 eV at most).", "host": {"name": "Ir", "structure": "face-centred cubic", "space_group": "Fm-3m (225)", "r²SCAN lattice constants, Å": [3.845, 3.845, 3.845], "r²SCAN bulk modulus, GPa": 377, "supercell": "108 sites, at least 11.53 Å from their images"}, "sites": {"on the Ir site": {"solution energy, eV": {"r²SCAN": 0.44, "PBEsol": 0.48, "RPBE": 0.39, "optB86b-vdW": 0.44}, "agreement": "r²SCAN, PBEsol, RPBE and optB86b-vdW put it from 0.39 to 0.48 eV, a spread of 20% of r²SCAN's value.", "in r²SCAN": {"guest's nearest atoms' distances, Å": {"Ir": [2.71, 2.71, 2.71, 2.72, 2.72, 2.72, 2.72, 2.72, 2.72, 2.72, 2.72, 2.72]}, "guest's Bader charge, e": 0.39, "guest's Bader volume, Å³": 9.7, "guest's moment, μB": 0.0, "relaxation volume, Å³": -1.9, "those distances in the perfect crystal, Å": {"Ir": [2.72, 2.72, 2.72, 2.72, 2.72, 2.72, 2.72, 2.72, 2.72, 2.72, 2.72, 2.72]}, "guest's distance from the site, Å": 0.0, "largest move of a host atom, Å": 0.01, "strain energy of the fixed cell, eV": 0.0, "atoms around the guest (x y z from it, Å)": "Ir 1.92 1.92 0.00; Ir 0.00 1.92 1.92; Ir 1.92 0.00 1.92; Ir -1.92 0.00 1.92; Ir 0.00 1.92 -1.92; Ir -1.92 1.92 0.00; Ir 1.92 0.00 -1.92; Ir 1.92 -1.92 0.00; Ir 0.00 -1.92 1.92; Ir -1.92 0.00 -1.92; Ir 0.00 -1.92 -1.92; Ir -1.92 -1.92 0.00"}}}, "compared": {"each route's highest saddle over the guest on its lowest site, eV": {"by vacancies": {"r²SCAN": 4.0, "PBEsol": 4.31, "RPBE": 3.7, "optB86b-vdW": 4.04}}}, "run_times": ["r²SCAN relaxation of the perfect supercell, in our DFT code (108 atoms): 62 s on 16 vCPUs (AMD EPYC).", "r²SCAN single points at the full cutoff, on the fine mesh with a search for lower electronic states, and on the coarse mesh, in our DFT code, 2 runs (108 atoms): 1,034 to 1,385 s each on 16 vCPUs (AMD EPYC).", "single points in PBEsol, RPBE, optB86b-vdW, in our DFT code, 2 runs (108 atoms): 226 to 328 s each on 8 vCPUs (AMD EPYC).", "relaxations of a reference crystal or molecule in each functional, in our DFT code, 4 runs (1 atoms): 6 to 18 s each on 8 vCPUs (AMD EPYC).", "a search for single sites' forms with the learned potential PET-OMat-S 1.0, which only proposes structures (108 atoms): 34 s on 4 vCPUs (AMD EPYC).", "r²SCAN relaxations of one site, in our DFT code (108 atoms): 65 s on 8 vCPUs (AMD EPYC)."]}